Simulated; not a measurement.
{"formula": "La4Fe2Sn5", "space_group": "P-1", "property": "magnetic moments under pressure", "method": {"name": "r²SCAN, from cells of slightly less and more volume with the shape and atoms relaxed, at 0 K", "program": "dft", "known_error": "In our tests of r²SCAN on three strongly magnetic metals, the net moment's fall with pressure was within 12% of the measured one in two of them, but three times too small in YFe₂, and in 29 crystals whose d ln m/d ln V was 1 or more, another meta-GGA found no magnetic order in half, and typically differed by a factor of two in the rest."}, "notes": ["The values leave out spin–orbit coupling.", "The remaining notes are on the crystal's structure and ground state.", "r²SCAN puts the magnetic metals Cr, Fe and Co too low in energy beside many of their compounds, so one that has been made can seem unstable, most of all where that element is among its competing phases.", "r²SCAN can give a metal moments that are too large, or that the real one lacks, and can choose the wrong order."], "structure": {"cell": {"a": 4.718, "b": 7.775, "c": 8.907, "alpha": 84.32, "beta": 75.08, "gamma": 72.42}, "sites": [["La", "2i", 0.0545, 0.5968, 0.2784], ["La", "2i", 0.3354, 0.0467, 0.282], ["Fe", "2i", 0.197, 0.692, 0.8621], ["Sn", "1a", 0, 0, 0], ["Sn", "2i", 0.3637, 0.3282, 0.9759], ["Sn", "2i", 0.3697, 0.6978, 0.5551]], "relaxed_in": "r²SCAN", "starting_structure": "a guess, made by putting other elements into a known structure and scaling its cell"}, "values": {"log_moment_slope_with_log_volume": 0.52, "hydrostatic_bulk_modulus_GPa": 58.6}, "ground_state": {"method": "r²SCAN", "program": "dft", "energy_above_hull_meV_per_atom": 109, "magnetic_order": "antiferromagnetic"}, "notes_on_the_results": {"notes": ["With 2% less and more volume (steps of 0.02 in ln V), and the shape and atoms relaxed, in the same magnetic order, the pressure changes by +1.23 and −1.11 GPa, which is a bulk modulus of 58.6 GPa. Each 1% of volume changes a by 0.42%, b by 0.46% and c by 0.15%, and the angles too.", "The integral of the spin density's size, which is 0.65 μB per atom, changes by −1.19% when squeezed and by +0.89% when stretched, so d ln m/d ln V is 0.52.", "The remaining notes are on the crystal's structure and ground state.", "The crystal's relaxation began in space group C2/m with 11 atoms in the primitive cell, and didn't keep that symmetry."]}, "run_times": {"this_property": ["r²SCAN relaxation in a fixed cell, 11 runs (22 atoms, 175 k-points, spin-polarised): from 2.9 min (4 steps) to 12 min (5 steps) on 16 vCPUs, summing to 64 min."]}}